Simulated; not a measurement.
{"formula": "AuGa2", "space_group": "Fm-3m", "property": "relaxed structure and ground state", "method": {"name": "BLYP", "program": "dft", "in_general": "The crystal is relaxed with density functional theory in a plane-wave PAW code, using BLYP, a GGA functional, with spin. DFT starts from a learned potential's guess (PET-MAD or PET-OMat) where that lies near the starting structure, and from the starting structure too where the guess goes far. A few collinear magnetic orders are tried wherever a moment survives, and the relaxation keeps the starting symmetry unless such an order lowers it. All this is at 0 K, for perfectly ordered crystals, without zero-point energy, spin–orbit coupling, a Hubbard U or long-range dispersion forces."}, "structure": {"cell": {"a": 6.428}, "sites": [["Au", "4a", 0, 0, 0], ["Ga", "8c", 0.25, 0.25, 0.25]], "relaxed_in": "BLYP", "starting_structure": "a measured one from the Crystallography Open Database", "before_relaxation": {"space_group": "Fm-3m", "cell": {"a": 6.063}, "sites": [["Au", "4a", 0, 0, 0], ["Ga", "8c", 0.25, 0.25, 0.25]]}}, "values": {"volume_Å3_per_atom": 22.13, "density_g_per_cm3": 8.41, "formation_energy_eV_per_atom": -0.266, "band_gap_eV": 0.0, "magnetic_order": "none"}, "measured": ["Measured at an unlisted temperature: a = 6.063 Å (Wyckoff, Crystal Structures, volume 1, 1963; COD 9009000). The relaxed volume is 19.2% larger."], "notes_on_the_results": {"notes": ["Relaxed AuGa₂: space group Fm-3m, 3 atoms in the primitive cell, 22.13 Å³ per atom, 8.41 g/cm³", "Neighbours: Au has 8 Ga at 2.78 Å [cube]. Ga has 4 Au at 2.78 Å and 6 Ga at 3.21 Å.", "Formation energy: −0.266 eV per atom, from fcc Au (space group Fm-3m) and α-Ga (space group Cmce).", "Magnetism: no moments. No lower state came from starting with parallel spins.", "Band gap (BLYP): none, so it is a metal. The density of states at the Fermi level, averaged over about 0.1 eV, is 0.37 per eV per atom."]}, "run_times": {"this_calculation": ["BLYP single point, 4 runs (3 atoms): from 3 s to 4 s (both of those: 8×8×8 k-mesh, spin-polarised, light settings) on 4 vCPUs (AMD EPYC), summing to 14 s.", "BLYP relaxation, 2 runs (3 atoms): 5 s (9×9×9 k-mesh, 6 steps) and 5 s (15×15×15 k-mesh, 2 steps) on 4 vCPUs (AMD EPYC).", "BLYP single point with band energies (3 atoms, 9×9×9 k-mesh, bands at 132 k-points): 4 s on 4 vCPUs (AMD EPYC).", "Together these used 1.9 vCPU-minutes."]}}